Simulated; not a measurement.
{"formula": "NiB4O7", "space_group": "P6_522", "property": "effective masses", "method": {"name": "r²SCAN+U without spin–orbit coupling or phonons, as the bare bands' conductivity masses, averaged over each edge's carriers at 300 K", "program": "The DFT code and BoltzTraP2 26.3.1"}, "notes": ["A carrier's mass is the harmonic mean over directions.", "The distance to the next band is the least at one k-point, among the states within 0.1 eV of the edge.", "The masses are averaged over magnetic domains.", "The moments are held in their order, which a real crystal may have lost at 300 K. Another order, even of nearly the same energy, can halve or double a heavy mass.", "Values are capped at 50 mₑ. A heavier mass is only rough, and the interpolation's noise can make it far too light.", "These masses can depend strongly on the U, and with the same U two codes differed by a quarter in one of our tests. Real carriers in such a crystal may hop as small polarons, which are left out.", "The remaining notes are on the crystal's structure and ground state.", "In our tests on oxides of divalent Mn or Ni, the gap in r²SCAN with a U was mostly too narrow, by up to 1.8 eV.", "r²SCAN+U can choose the wrong magnetic order, or give one to a crystal that really has none."], "caution": "Some of these results are doubtful; see the notes after them.", "structure": {"cell": {"a": 4.259, "c": 34.901}, "sites": [["Ni", "6b", 0.0863, 0.1726, 0.75], ["B", "12c", 0.2024, 0.5209, 0.2129], ["B", "12c", 0.2064, 0.5185, 0.4774], ["O", "6b", 0.6467, 0.2934, 0.75], ["O", "12c", 0.0183, 0.2113, 0.0407], ["O", "12c", 0.1663, 0.5629, 0.7118], ["O", "12c", 0.1859, 0.5565, 0.9831]], "relaxed_in": "r²SCAN+U (U = 2.4 eV on Ni)", "starting_structure": "a calculated one from the Open Quantum Materials Database"}, "values": {"electron_mass_mₑ": 3.2, "electron_masses_by_direction_mₑ": {"in the ab plane": 2.2, "along c": "over 50"}, "electron_density_of_states_mass_mₑ": 5.5, "effective_density_of_conduction_states_at_300_K_per_cm3": 3.2e+20, "distance_to_the_next_conduction_band_of_its_spin_eV": 0.0, "hole_mass_mₑ": 27, "hole_masses_by_direction_mₑ": {"in the ab plane": 21, "along c": "over 50"}, "hole_density_of_states_mass_mₑ": 10, "effective_density_of_valence_states_at_300_K_per_cm3": 8.3e+20, "distance_to_the_next_valence_band_of_its_spin_eV": 0.0}, "ground_state": {"method": "r²SCAN+U", "program": "dft", "energy_above_hull_meV_per_atom": 0, "magnetic_order": "antiferromagnetic"}, "notes_on_the_results": {"notes": ["Electrons: 2.16 mₑ in the ab plane and over 100000 along c, with a harmonic mean of 3.25. Their density-of-states mass, with all bands and valleys, is 5.46 mₑ. Two bands of one spin meet at the edge, to within 5 meV.", "Holes: 20.9 mₑ in the ab plane and 67 along c, with a harmonic mean of 27.1. Their density-of-states mass, with all bands and valleys, is 10.3 mₑ. At the edge's own wavevector, the next band of its spin lies 0.01 eV lower. Among the states within 0.1 eV of the edge, that vertical distance falls to zero.", "The magnetic cell is twice as large as the crystal's primitive cell. That folds the bands, so the next band can be the same one, brought from another wavevector."], "on_the_method": {"known_error": "We have no test on magnets or on bands as narrow as its electrons' and holes', whose masses depend strongly on the functional and the U, and whose real carriers often hop as small polarons."}}, "run_times": {"this_property": ["r²SCAN+U single point with band energies, 11 runs (144 atoms, 100 k-points, spin-polarised): from 4.9 min (bands at 1 k-point) to 15 min (bands at 63 k-points) on 16 vCPUs, summing to 2.0 h.", "BoltzTraP2, band interpolation and Boltzmann transport (144 atoms, 58 bands, 205 irreducible k-points): 8 s on 4 vCPUs (AMD EPYC).", "Together these used 33 vCPU-hours."]}}